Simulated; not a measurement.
{"formula": "RbBiMo2O8", "space_group": "P2_1/c", "property": "orbital make-up of the electronic states", "method": {"name": "r²SCAN, with Löwdin's projections of the states", "program": "our DFT code", "known_error": "In our tests on 61 crystals, our DFT code and VASP agreed within 0.05 eV on a centre and 1 point on a share nine times in ten, but another choice of orbitals often changes a share by 10 to 60% of itself, and typically moves a centre by 0.1 eV, or by 0.3 for an early metal's d and 0.7 for a metal's p."}, "notes": ["Our DFT code projects the states on free atoms' orbitals, made orthogonal by Löwdin's method, and our own script averages over energy, so counts and shares are approximate.", "A shell's centre is the mean energy of the middle 80% of its filled states, over all its element's atoms, and its marks are the means around their 10% and 90% points. Its count includes its share of the bonds, so a formally empty shell has one too.", "What a shell has below the lowest energy that is counted, as in the 2s bands of N, O and F, is left out, so its count can be short.", "Energies are from the valence-band top, and states are counted down to −12 eV, or −17 for Rb 4p and Bi 6s. A shell may have gaps between its marks, so its centre is a mean and needn't be a level. Weight in a distant band can pull a mark far out, and the centre too.", "The shares of the highest filled and the lowest empty state are means over any states that are degenerate with them. Those within 0.3 eV can differ, since a flatter band nearby can outweigh that state.", "The rest of the states lies in shells that aren't named, such as most elements' outer s, or in no orbital, as between the atoms. Most metals' empty p shells aren't projected on, so their neighbours' counts and shares take in part of that weight.", "These states are calculated without spin–orbit coupling, which would split Bi 6p and Rb 4p.", "The remaining notes are on the crystal's structure and ground state.", "With spin–orbit coupling a gap in r²SCAN is usually too narrow, so it needn't be nearer the real one than the gap without."], "caution": "The crystal's structure or ground state is in some doubt; see the notes after the results.", "values": {"filled_shells": {"Rb 4p": {"electrons_per_atom": 6.0, "centre_eV": -8.28, "lower_mark_eV": -8.4, "upper_mark_eV": -8.0}, "Bi 6s": {"electrons_per_atom": 1.8, "centre_eV": -7.87, "lower_mark_eV": -9.4, "upper_mark_eV": -0.7}, "Bi 6p": {"electrons_per_atom": 1.1, "centre_eV": -4.02, "lower_mark_eV": -5.2, "upper_mark_eV": -1.8}, "Mo 4d": {"electrons_per_atom": 3.4, "centre_eV": -3.99, "lower_mark_eV": -5.0, "upper_mark_eV": -2.7}, "O 2p": {"electrons_per_atom": 4.8, "centre_eV": -2.37, "lower_mark_eV": -4.6, "upper_mark_eV": -0.7}}, "shares_within_0.3_eV_of_the_valence_band_top_percent": {"O 2p": 81, "Bi 6s": 14, "Mo 4d": 2, "Bi 6p": 1, "the rest": 2}, "shares_within_0.3_eV_of_the_conduction_band_bottom_percent": {"Mo 4d": 53, "O 2p": 25, "Bi 6p": 15, "the rest": 8}, "shares_of_the_highest_filled_state_percent": {"O 2p": 79, "Bi 6s": 18, "Bi 6p": 1, "Mo 4d": 1, "the rest": 2}, "shares_of_the_lowest_empty_state_percent": {"Mo 4d": 52, "O 2p": 21, "Bi 6p": 18, "the rest": 8}}, "structure": {"cell": {"a": 11.7, "b": 12.078, "c": 5.275, "beta": 92.16}, "sites": [["Rb", "4e", 0.1194, 0.1256, 0.4837], ["Bi", "4e", 0.3796, 0.6225, 0.993], ["Mo", "4e", 0.1577, 0.6462, 0.499], ["Mo", "4e", 0.3852, 0.1135, 0.9784], ["O", "4e", 0.0626, 0.7256, 0.6716], ["O", "4e", 0.0806, 0.5526, 0.3182], ["O", "4e", 0.2323, 0.5631, 0.7392], ["O", "4e", 0.2767, 0.195, 0.0852], ["O", "4e", 0.2765, 0.7094, 0.317], ["O", "4e", 0.3223, 0.0261, 0.7386], ["O", "4e", 0.4497, 0.0387, 0.2453], ["O", "4e", 0.4944, 0.1974, 0.8474]], "relaxed_in": "r²SCAN", "starting_structure": "a calculated one from the Materials Project"}, "ground_state": {"method": "r²SCAN", "program": "our DFT code", "energy_above_hull_meV_per_atom": 0, "magnetic_order": "none"}, "notes_on_the_results": {"notes": ["The highest energy at which Rb 4p holds most of the states is −8.14 eV, and the next band begins 2.75 eV above that.", "The remaining notes are on the crystal's structure and ground state.", "The ground state's band edges weren't searched for again with spin–orbit coupling, so its gap with that may be too wide.", "Without spin–orbit coupling, a wide gap in r²SCAN of an oxide of Bi is typically within about 10% of the measured edge of absorption."]}, "run_times": {"this_property": ["Our DFT code, r²SCAN single point with density of states (48 atoms, 45 k-points, 275-point k-mesh for the density of states): 2.5 min on 16 vCPUs (AMD EPYC)."]}}